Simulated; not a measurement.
{"formula": "La2OS2", "space_group": "Pnma", "property": "phonon spectrum", "method": {"name": "harmonic phonons by finite displacements in r²SCAN", "program": "The DFT code for the forces and phonopy 4.13 for the interpolation, with our own scripts for the force constants and sums", "known_error": "In our tests of r²SCAN on insulators without moments, the highest optical frequency at Γ, without any longitudinal shift, was typically 1.3% from the measured one (91 crystals) and the entropy at 298 K 1.2% (62), with nine in ten within about 6 and 4%, but one soft polar mode was 30% too low."}, "notes": ["The force constants are from frozen waves at 8 distinct wavevectors, on a superlattice that is at least 8 Å across.", "The LO–TO splitting is from Born charges and ε∞ found by perturbation theory with r²SCAN.", "The optical frequencies at Γ are without the shift of the longitudinal modes.", "On a superlattice under 10 Å across the displacements may be off by 5% or more, since it has few of the long waves on which they rest.", "The sums over the modes are given whether or not the crystal survives to each temperature, and leave out anharmonicity and thermal expansion.", "An instability between the calculated wavevectors could be missed, as could a weak one to a uniform strain.", "The Debye temperature is that of a Debye spectrum with the same mean frequency, and can lie far from the usual one, which rests on the sound waves.", "The dispersion's lines are in the reciprocal axes of the conventional cell, and run from Γ up to the wave that doubles the primitive cell. A point with * is interpolated, which is least sure for the lowest branches, and can make a real mode imaginary. At ζ = 0 the longitudinal modes have their shift for that direction. On a superlattice under 10 Å across, a low mode with * can be off by half or more, as one was in our test of HfVGe.", "Wavevectors q are in the reciprocal axes of the conventional cell.", "The remaining notes are on the crystal's structure and ground state.", "The gap in r²SCAN is typically 20 to 30% too narrow, by our tests."], "caution": "The crystal's structure or ground state is in some doubt; see the notes after the results.", "structure": {"cell": {"a": 15.997, "b": 4.084, "c": 7.143}, "sites": [["La", "4c", 0.039, 0.25, 0.2082], ["La", "4c", 0.1727, 0.25, 0.7582], ["O", "4c", 0.0329, 0.25, 0.8665], ["S", "4c", 0.3261, 0.25, 0.5415], ["S", "4c", 0.3936, 0.25, 0.0137]], "relaxed_in": "r²SCAN", "starting_structure": "a calculated one from the Materials Project"}, "values": {"has_imaginary_modes": false, "highest_frequency_cm-1": 475, "optical_frequencies_at_gamma_cm-1": [31, 36, 52, 56, 64, 70, 76, 80, 88, 88, 101, 101, 104, 105, 115, 124, 130, 150, 154, 159, 160, 161, 162, 175, 187, 188, 192, 192, 192, 193, 194, 197, 199, 200, 202, 205, 206, 208, 231, 235, 247, 254, 254, 257, 286, 304, 304, 332, 335, 352, 354, 354, 354, 415, 421, 424, 473], "highest_longitudinal_frequency_at_gamma_cm-1": 475, "frequencies_at_zone_boundary_cm-1": {"q = (1/2, 0, 0)": [21, 21, 24, 24, 36, 36, 65, 65, 67, 67, 88, 88, 94, 94, 101, 101, 112, 112, 125, 125, 157, 157, 160, 160, 165, 165, 184, 184, 188, 188, 193, 193, 194, 194, 197, 197, 204, 204, 206, 206, 233, 233, 247, 247, 255, 255, 288, 288, 304, 304, 333, 333, 354, 354, 356, 356, 418, 418, 474, 474], "q = (0, 0, 1/2)": [43, 43, 44, 44, 57, 57, 59, 59, 80, 80, 84, 84, 93, 93, 101, 101, 111, 111, 120, 120, 145, 145, 153, 153, 161, 161, 174, 174, 186, 186, 189, 189, 198, 198, 203, 203, 204, 204, 206, 206, 233, 233, 249, 249, 252, 252, 295, 295, 304, 304, 332, 332, 354, 354, 385, 385, 421, 421, 441, 441], "q = (1/2, 0, 1/2)": [43, 43, 45, 45, 57, 57, 60, 60, 80, 80, 84, 84, 99, 99, 101, 101, 101, 101, 123, 123, 147, 147, 149, 149, 164, 164, 172, 172, 186, 186, 188, 188, 199, 199, 203, 203, 204, 204, 205, 205, 235, 235, 245, 245, 255, 255, 295, 295, 304, 304, 332, 332, 354, 354, 382, 382, 424, 424, 441, 441], "q = (0, 1/2, 0)": [68, 68, 70, 70, 83, 83, 94, 94, 99, 99, 108, 108, 112, 112, 113, 113, 143, 143, 146, 146, 152, 152, 153, 153, 178, 178, 178, 178, 187, 187, 194, 194, 211, 211, 211, 211, 218, 218, 220, 220, 233, 233, 236, 236, 250, 250, 255, 255, 300, 300, 300, 300, 365, 365, 366, 366, 435, 435, 437, 437], "q = (1/2, 1/2, 0)": [69, 69, 69, 69, 87, 87, 87, 87, 105, 105, 105, 105, 112, 112, 112, 112, 144, 144, 144, 144, 153, 153, 153, 153, 177, 177, 177, 177, 191, 191, 191, 191, 211, 211, 211, 211, 219, 219, 219, 219, 235, 235, 235, 235, 253, 253, 253, 253, 300, 300, 300, 300, 365, 365, 365, 365, 436, 436, 436, 436], "q = (0, 1/2, 1/2)": [71, 71, 73, 73, 82, 82, 92, 92, 98, 98, 104, 104, 113, 113, 115, 115, 139, 139, 141, 141, 154, 154, 155, 155, 178, 178, 182, 182, 190, 190, 192, 192, 213, 213, 213, 213, 221, 221, 222, 222, 233, 233, 236, 236, 241, 241, 245, 245, 301, 301, 302, 302, 363, 363, 364, 364, 435, 435, 437, 437], "q = (1/2, 1/2, 1/2)": [72, 72, 72, 72, 86, 86, 86, 86, 103, 103, 103, 103, 114, 114, 114, 114, 140, 140, 140, 140, 154, 154, 154, 154, 180, 180, 180, 180, 191, 191, 191, 191, 213, 213, 213, 213, 221, 221, 221, 221, 235, 235, 235, 235, 243, 243, 243, 243, 302, 302, 302, 302, 364, 364, 364, 364, 436, 436, 436, 436]}, "dispersion_cm-1": {"(ζ, 0, 0)": {"ζ = 0": [0, 0, 0, 31, 39, 52, 56, 64, 70, 76, 79, 88, 89, 101, 101, 104, 105, 118, 124, 130, 150, 159, 160, 160, 161, 174, 175, 187, 188, 192, 192, 192, 193, 194, 197, 199, 202, 203, 205, 208, 231, 235, 245, 247, 254, 257, 286, 290, 304, 304, 332, 335, 354, 354, 354, 358, 415, 421, 473, 475], "ζ = 1/4*": [11, 12, 19, 28, 34, 47, 58, 65, 69, 73, 84, 88, 88, 101, 101, 102, 106, 116, 124, 128, 153, 159, 159, 160, 162, 170, 179, 187, 187, 190, 192, 193, 194, 195, 196, 198, 202, 204, 204, 208, 232, 235, 246, 247, 254, 256, 287, 289, 304, 304, 332, 334, 354, 354, 354, 357, 416, 420, 473, 475], "ζ = 1/2": [21, 21, 24, 24, 36, 36, 65, 65, 67, 67, 88, 88, 94, 94, 101, 101, 112, 112, 125, 125, 157, 157, 160, 160, 165, 165, 184, 184, 188, 188, 193, 193, 194, 194, 197, 197, 204, 204, 206, 206, 233, 233, 247, 247, 255, 255, 288, 288, 304, 304, 333, 333, 354, 354, 356, 356, 418, 418, 474, 474]}, "(0, ζ, 0)": {"ζ = 0": [0, 0, 0, 31, 36, 52, 56, 64, 70, 76, 79, 88, 91, 101, 101, 104, 105, 115, 124, 130, 150, 154, 159, 160, 161, 162, 175, 188, 192, 192, 192, 193, 194, 197, 199, 200, 202, 205, 206, 208, 231, 235, 247, 254, 254, 257, 257, 286, 304, 332, 335, 352, 354, 354, 354, 407, 415, 421, 424, 473], "ζ = 1/4*": [44, 46, 52, 59, 65, 71, 80, 84, 95, 96, 103, 107, 107, 109, 119, 119, 125, 128, 137, 143, 151, 151, 156, 159, 160, 162, 176, 177, 180, 186, 188, 191, 206, 207, 208, 209, 212, 213, 213, 213, 225, 227, 236, 244, 253, 255, 257, 272, 310, 311, 312, 313, 373, 386, 394, 401, 405, 414, 429, 431], "ζ = 1/2": [68, 68, 70, 70, 83, 83, 94, 94, 99, 99, 108, 108, 112, 112, 113, 113, 143, 143, 146, 146, 152, 152, 153, 153, 178, 178, 178, 178, 187, 187, 194, 194, 211, 211, 211, 211, 218, 218, 220, 220, 233, 233, 236, 236, 250, 250, 255, 255, 300, 300, 300, 300, 365, 365, 366, 366, 435, 435, 437, 437]}, "(0, 0, ζ)": {"ζ = 0": [0, 0, 0, 31, 36, 52, 56, 64, 70, 76, 79, 88, 89, 101, 101, 105, 108, 115, 124, 130, 150, 154, 159, 160, 162, 163, 175, 187, 188, 192, 192, 193, 194, 197, 199, 200, 202, 205, 206, 208, 214, 235, 247, 254, 254, 257, 286, 299, 304, 304, 332, 335, 352, 354, 354, 407, 415, 421, 424, 475], "ζ = 1/4*": [25, 27, 36, 37, 56, 56, 62, 66, 70, 74, 85, 86, 86, 97, 98, 101, 101, 112, 128, 130, 148, 150, 153, 160, 163, 164, 173, 178, 186, 188, 190, 190, 198, 199, 200, 201, 203, 203, 205, 209, 218, 239, 244, 251, 255, 255, 291, 298, 304, 304, 332, 333, 354, 354, 369, 398, 419, 421, 430, 459], "ζ = 1/2": [43, 43, 44, 44, 57, 57, 59, 59, 80, 80, 84, 84, 93, 93, 101, 101, 111, 111, 120, 120, 145, 145, 153, 153, 161, 161, 174, 174, 186, 186, 189, 189, 198, 198, 203, 203, 204, 204, 206, 206, 233, 233, 249, 249, 252, 252, 295, 295, 304, 304, 332, 332, 354, 354, 385, 385, 421, 421, 441, 441]}}, "density_of_states": {"bin_width_cm-1": 25, "percent_of_modes": [0, 3, 7, 9, 10, 6, 10, 10, 13, 8, 4, 2, 4, 2, 4, 2, 3, 4, 0]}, "mean_frequency_cm-1": 200, "mean_frequency_by_element_cm-1": {"La": 121, "O": 350, "S": 205}, "debye_temperature_of_the_mean_frequency_K": 384, "widest_gap_cm-1": 0, "zero_point_energy_meV_per_atom": 37.3, "vibrational_free_energy_meV_per_atom": {"50 K": 37, "100 K": 33, "200 K": 16, "298 K": -11, "600 K": -136, "1000 K": -360}, "vibrational_entropy_J_per_K_mol_atoms": {"50 K": 3.2, "100 K": 10.0, "200 K": 22.1, "298 K": 30.8, "600 K": 47.4, "1000 K": 59.9}, "isochoric_heat_capacity_J_per_K_mol_atoms": {"50 K": 6.2, "100 K": 13.9, "200 K": 20.6, "298 K": 22.7, "600 K": 24.3, "1000 K": 24.7}, "isochoric_specific_heat_at_298_K_J_per_g_K": 0.317, "mean_on_site_force_constant_N_per_m": {"La": 146, "O": 121, "S": 87}, "rms_displacement_along_one_axis_at_298_K_Å": {"La": 0.087, "O": 0.089, "S": 0.099}, "rms_displacement_along_one_axis_at_0_K_Å": {"La": 0.036, "O": 0.058, "S": 0.054}, "rms_displacement_by_axis_at_298_K_Å": {"La": {"a": 0.094, "b": 0.081, "c": 0.084}, "O": {"a": 0.09, "b": 0.086, "c": 0.091}, "S": {"a": 0.111, "b": 0.094, "c": 0.092}}}, "ground_state": {"method": "r²SCAN", "program": "dft", "energy_above_hull_meV_per_atom": 8, "magnetic_order": "none"}, "notes_on_the_results": {"notes": ["The zone's boundary is listed only where a wave doubles the cell. The softest mode there has 79% of its kinetic energy on La and 17% on S, and moves the atoms mostly along b.", "The spectrum has no gap wider than 6 cm⁻¹.", "The remaining notes are on the crystal's structure and ground state.", "The crystal lies 8 meV per atom above another structure of this formula, one from the Materials Project in space group P2_1/c."]}, "run_times": {"this_property": ["r²SCAN single point (20 atoms, 48 k-points): 27 s on 4 vCPUs (AMD EPYC).", "r²SCAN single point, 82 runs: from 15 s (20 atoms, 48 k-points) to 50 s (40 atoms, 24 k-points) on 16 vCPUs, summing to 42 min.", "r²SCAN DFPT permittivity and Born charges with their ground state (20 atoms, 36 k-points, further k-points of its own for the field's response): 28 s on 16 vCPUs (AMD EPYC).", "phonopy, phonon spectrum and thermal properties from given force constants (20 atoms): 6 s on 4 vCPUs (Intel Xeon).", "phonopy, phonon density of states from given force constants (20 atoms): 2 s on 4 vCPUs (Intel Xeon).", "phonopy, phonon dispersion from given force constants (20 atoms): 2 s on 4 vCPUs (Intel Xeon).", "Together these used 11 vCPU-hours."]}}